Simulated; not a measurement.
{"formula": "BaCa2Si3O9", "space_group": "P-1", "property": "point defect", "of": {"defect": "Ca vacancy", "site": ["Ca", "2i", 0.2749, 0.2208, 0.4891]}, "method": {"name": "r²SCAN supercell at one k-point, searched from several starting structures in PBEsol, corrected for its size, and set against HSE06's band edges", "program": "VASP 6.6.1, with our DFT code for the band edges and the permittivity, and pydefect 0.10.1 for the correction", "known_error": "This sort of defect wasn't checked systematically, but donors' levels deeper than 0.1 eV were 0.4 eV from measured ones on average, and anion vacancies' 0.6 eV, and localised holes were up to 0.8 eV too deep; formation energies were 0.5 eV off for Schottky and Frenkel pairs, nearly all in halides, and a like calculation of neutral oxygen vacancies was 0.8 eV off."}, "notes": ["The remaining notes are on the crystal's structure and ground state.", "The gap in r²SCAN is typically 20 to 30% too narrow, by our tests."], "caution": "Some of these results are doubtful; see the notes after them.", "structure": {"cell": {"a": 6.693, "b": 6.759, "c": 9.622, "alpha": 88.28, "beta": 69.79, "gamma": 77.73}, "sites": [["Ba", "2i", 0.1691, 0.4515, 0.1514], ["Ca", "2i", 0.2261, 0.9379, 0.8277], ["Ca", "2i", 0.2749, 0.2208, 0.4891], ["Si", "2i", 0.2306, 0.7351, 0.4809], ["Si", "2i", 0.2917, 0.9413, 0.1951], ["Si", "2i", 0.3766, 0.4036, 0.7764], ["O", "2i", 0.0385, 0.6407, 0.5866], ["O", "2i", 0.138, 0.8618, 0.3548], ["O", "2i", 0.1534, 0.0087, 0.0892], ["O", "2i", 0.2275, 0.601, 0.8755], ["O", "2i", 0.2337, 0.2669, 0.7366], ["O", "2i", 0.337, 0.8729, 0.5557], ["O", "2i", 0.4001, 0.1134, 0.2328], ["O", "2i", 0.4252, 0.5454, 0.3722], ["O", "2i", 0.4826, 0.7298, 0.1242]], "relaxed_in": "r²SCAN", "starting_structure": "a measured one from the Crystallography Open Database"}, "values": {"host_band_gap_eV": 6.51, "stable_charges": [0, -1, -2], "further_charges_may_be_stable": true, "transition_levels": [{"charges": "0/-1", "above_valence_band_eV": null, "below_conduction_band_eV": null}, {"charges": "-1/-2", "above_valence_band_eV": 2.14, "below_conduction_band_eV": 4.37, "kind": "hole localised at the defect"}], "formation_energy_with_fermi_level_at_valence_band_top_eV": {"+2": 5.77, "0": 5.26, "-1": 5.3, "-2": 7.44}, "formation_energy_with_fermi_level_in_mid_gap_eV": 0.93, "growth_for_these_energies": {"favours_the_defect": "most", "chemical_potentials_from_elements_at_0_K_eV": {"Ca": -6.22}, "in_equilibrium_with": ["O₂ gas at 1000 K and 1 bar", "solid CaSiO₃ from the Materials Project", "solid BaSi₂O₅ from the Materials Project"]}, "opposite_growth": {"chemical_potentials_from_elements_at_0_K_eV": {"Ca": -2.08}, "in_equilibrium_with": ["elemental Si", "solid Ca₂SiO₄ from the Materials Project", "solid Ba₃CaSi₂O₈ from Alexandria"], "adds_to_formation_energy_eV": 4.14}, "unpaired_electrons": {"0": 0, "-1": 1, "-2": 0}, "capture_of_a_carrier": {"charge_before": -1, "captures": "electron", "zero_phonon_line_eV": 4.37, "relaxation_energy_eV": 1.4, "mean_phonon_energy_meV": 71, "huang_rhys_factor": 19.8, "classical_barrier_to_nonradiative_capture_eV": 1.57, "emission_peak_if_radiative_eV": 2.96, "emission_width_at_300_K_eV": 0.79}}, "ground_state": {"method": "r²SCAN", "program": "our DFT code", "energy_above_hull_meV_per_atom": 0, "magnetic_order": "none"}, "notes_on_the_results": {"notes": ["Charges from +2 to −2 were calculated, in a supercell of 90 atoms whose images lie 10.5 Å apart. There, at one mean-value k-point, away from Γ, VASP relaxed 44 defect structures with PBEsol, and then, with r²SCAN, the best at each charge that the defect held. A relaxation stops, often at its first step in the second functional, once it is predicted to gain under 4 meV more in the first or 8 meV in the second, and that gain is counted. One that runs out of steps may have up to 50 meV left. The size correction (after Kumagai and Oba) uses a static permittivity of 8.8 to 12.1 by axis. Of two sites it is on the one that is lowest at a charge of −2, by 0.69 eV in PBEsol. Its other charges were started only there, and on another site its levels may differ.", "Aligned by the mean electrostatic potential, HSE06's valence-band top lies 0.81 eV below r²SCAN's, and its conduction-band bottom 0.24 eV above r²SCAN's, whose gap is 5.47 eV with the supercell's settings. Unless it is said below, a deep level stays put while those edges move, so its depth changes by that edge's shift.", "The level (0/−1) isn't settled, since if the localised hole comes out too deep, it comes out too near the valence band. The crossing (0/−2) doesn't depend on that, and lies 1.09 eV above the valence-band top. At the level (−1/−2) the hole is localised on a pair of O that were 2.74 Å apart. Its energy is taken from the orbital that it empties, in the distorted cell with that orbital filled, since r²SCAN would spread it out, and moves with the valence-band top from r²SCAN to HSE06. No positive state was found to be stable in the gap (though the crossing (+2/0) lies only 0.26 eV inside the valence band).", "At a charge of −2, its 7 nearest O (at first 2.32 to 2.82 Å away) move by up to 0.4 Å outwards. At a charge of 0, its 7 nearest O (at first 2.32 to 2.82 Å away) move by up to 0.4 Å outwards and 0.4 Å inwards, and two O have formed a bond of 1.51 Å. At a charge of −1 the defect has the localised hole. It is shared by two O, which close from 2.74 to 2.29 Å and hold 41% of its orbital each.", "At a charge of +2 it or the atoms near it can rearrange, but the best such structure that was found misses being stable by 0.51 eV where it comes nearest: one O atom nearby moves 2.5 Å, into the empty site, and then has 2 O at 1.47 Å.", "At a charge of −1 the defect can capture an electron from the conduction-band bottom, which frees 4.37 eV. The atoms then move, by 2.7 amu^½ Å in mass-weighted distance, and give 1.40 eV to phonons, so the emission peaks at 2.96 eV. Of that relaxation, 0.37 eV is the correction for the cell's size, mostly for the ions' polarisation beyond it. The motion and its forces are only those within the cell. By the forces that set off that motion, the phonons' mean energy is 71 meV, and so the Huang–Rhys factor is 20. That makes the band 0.74 eV wide at half its height in the cold, and 0.79 eV at 300 K. The two states' parabolas cross 1.6 eV up, which is the classical barrier to capture without light. Any error in HSE06's gap passes into these energies. Stiff modes rule the phonons' mean energy, so the Huang–Rhys factor is a lower bound. In our tests in GaN, this method's emission peaks were 0.15 to 0.9 eV too low.", "At a charge of +2, +1 and 0 at least one starting structure didn't settle, or rearranged the whole cell, and is left out. At a charge of 0 or above, the vacancy's holes can bond the anions around it in many ways. So further starting structures brought those anions together, or moved one towards the empty site. The most promising new structures, if any, were also relaxed in r²SCAN, and count where it finds them clearly lower. A still lower one isn't ruled out. At a charge of +1, r²SCAN's own state would be stable. It is left out, since this method can't put a further hole's energy on the same footing as the trapped first one's, so the defect may well turn positive.", "These further numbers aren't settled. A state at a charge of +1 isn't counted, since this method can't put a further, loosely held hole on the same footing as the trapped first one. If it is counted, then by r²SCAN's own states, at +2, +1, 0, −1 and −2, without the trapped one, (+1/0) lies 0.97 eV above the valence-band top.", "By this method a hole also traps itself in the perfect crystal, by 1.13 eV, so no more than the rest of its depth binds it to the defect.", "These numbers aren't settled, and are only for information. Counted from the valence-band top, the runs put the level (0/−1) at 0.04 eV.", "O₂ is taken as no richer than at 1000 K and 1 bar, and all else is at 0 K. With the Fermi level less than 2.79 eV below the conduction-band bottom its energy is below zero, so it would form until it had pushed the Fermi level back.", "The charge −1 may not be stable, since its hole moves with a band edge that may lie far beyond HSE06's. Only the nearest neighbours are listed, so longer bonds may be left out. HSE06 often makes so wide a gap too narrow, by a few tenths of an eV or, in the widest, by over 2 eV, so levels may lie further from one edge or both than is given, and one just inside the true gap may be missed. The edges' error also passes into the formation energies of charged states, and of those with a shallow or localised carrier."]}, "run_times": {"this_property": ["Our DFT code, r²SCAN single point (30 atoms, 24 k-points): 13 s on 4 vCPUs (AMD EPYC).", "Our DFT code, HSE06 single point with band energies (30 atoms, 18 k-points, bands at 3 k-points): 3.0 min on 16 vCPUs (AMD EPYC).", "Our DFT code, r²SCAN single point with band energies (30 atoms, 60 k-points, bands at 4 k-points): 13 s on 16 vCPUs (AMD EPYC).", "Our DFT code, r²SCAN DFPT Γ-point phonons, permittivity and Born charges with their ground state (30 atoms, 24 k-points, further k-points of its own for the field's response): 80 s on 16 vCPUs (AMD EPYC).", "pydefect, finite-size charge corrections, 35 runs: 2 to 4 s each on 4 vCPUs, summing to 84 s.", "Its runs, timed or not, include those on the perfect crystal, and any on an element, but not those behind its hull of competing phases."]}}